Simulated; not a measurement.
{"formula": "Ag2TiGeO5", "space_group": "Cmc2_1", "property": "elastic stiffness", "method": {"name": "r²SCAN, from the stresses under small strains with the atoms relaxed, at 0 K", "program": "dft", "known_error": "In our tests of r²SCAN on semiconductors and insulators without moments, the bulk modulus was typically 6% from the measured one (167 crystals), and the shear modulus 4%, mostly too high (57)."}, "notes": ["The remaining notes are on the crystal's structure and ground state.", "r²SCAN puts Cu's and Ag's filled d levels too high, so such a compound's gap is typically 0.8 to 1.5 eV too narrow, and can close."], "caution": "Some of these results are doubtful; see the notes after them.", "values": {"bulk_modulus_GPa": null, "shear_modulus_GPa": null, "young_modulus_GPa": null, "poisson_ratio": null, "elastically_stable": null, "elastic_constants_GPa": null, "density_g_per_cm3": 6.15}, "structure": {"cell": {"a": 3.026, "b": 11.928, "c": 12.451}, "sites": [["Ag", "4a", 0, 0.1108, 0], ["Ag", "4a", 0, 0.174, 0.431], ["Ti", "4a", 0, 0.2313, 0.6923], ["Ge", "4a", 0, 0.4795, 0.2738], ["O", "4a", 0, 0.0478, 0.6963], ["O", "4a", 0, 0.2707, 0.094], ["O", "4a", 0, 0.3169, 0.2937], ["O", "4a", 0, 0.3722, 0.7326], ["O", "4a", 0, 0.4895, 0.9117]], "relaxed_in": "r²SCAN", "starting_structure": "a calculated one from the Alexandria database"}, "ground_state": {"method": "r²SCAN", "program": "dft", "energy_above_hull_meV_per_atom": 78, "magnetic_order": "none"}, "notes_on_the_results": {"notes": ["A strain of about 1% moves atoms by up to 0.38 Å, too far for the stresses to be taken as linear in it, so there are no reliable elastic constants. The crystal is very soft along that motion, or unstable. Atoms of the site Ag1, counting that element's sites in the structure's order, move furthest, one of them roughly along a, under the strain ε₃ = +1%, ε₆ = −1.5% (x along a and y in the plane of a and b).", "A linear fit to the stresses all the same gives, in GPa, C₁₁ = 227, C₁₂ = 91.8, C₁₃ = 33.8, C₂₂ = 189, C₂₃ = 55.7, C₃₃ = 84.2, C₄₄ = 38.0, C₅₅ = −10.0, C₆₆ = 27.6 (atoms relaxed under strains of about 1%, x along a and y in the plane of a and b). By those the crystal would be mechanically unstable, but such a fit can't show that it is. These numbers may be far off, and don't count as results."]}, "run_times": {"this_property": ["r²SCAN relaxation in a fixed cell for the elastic constants, 6 runs (18 atoms, 80 k-points): from 16 s (6 steps) to 52 s (10 steps) on 16 vCPUs, summing to 3.6 min."]}}